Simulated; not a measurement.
{"formula": "Rb4InGe3Br12", "space_group": "Im-3m", "property": "relaxed structure and formation energy", "method": {"name": "r²SCAN+rVV10", "program": "dft"}, "notes": ["A learned potential took the relaxation's first steps, and DFT finished it. No distortion of lower symmetry was looked for, except any that an order of spins or orbitals brings, so the crystal may be unstable against one.", "The hull is built from a list of measured and predicted phases of these elements, in the same method. Most of those were relaxed by a learned potential and then loosely by DFT, which in a few left the potential's cell as it was.", "The states at the Fermi level are averaged over about 0.1 eV.", "A label such as Br1 counts that element's sites, in the structure's order.", "The formation energy is relative to bcc Rb, fcc In, diamond Ge and solid Br₂.", "Our list of phases has no other structure of this formula, so none was compared."], "caution": "Some of these results are doubtful; see the notes after them.", "structure": {"cell": {"a": 10.976}, "sites": [["Rb", "8c", 0.25, 0.25, 0.25], ["In", "2a", 0, 0, 0], ["Ge", "6b", 0, 0.5, 0.5], ["Br", "12d", 0.25, 0, 0.5], ["Br", "12e", 0.2532, 0, 0]], "relaxed_in": "r²SCAN+rVV10", "before_relaxation": {"source": "a calculated one from the Alexandria database", "space_group": "Im-3m", "cell": {"a": 11.199}, "sites": [["Rb", "8c", 0.25, 0.25, 0.25], ["In", "2a", 0, 0, 0], ["Ge", "6b", 0, 0.5, 0.5], ["Br", "12d", 0.25, 0, 0.5], ["Br", "12e", 0.2544, 0, 0]]}}, "values": {"formation_energy_eV_per_atom": -1.197, "energy_above_hull_meV_per_atom": 62, "cohesive_energy_eV_per_atom": 2.99, "band_gap_eV": 0.0, "states_at_fermi_level_per_eV_per_atom": 0.1, "unenhanced_sommerfeld_coefficient_mJ_per_K2_per_mol_of_atoms": 0.23, "density_g_per_cm3": 4.1, "volume_Å3_per_atom": 33.05, "magnetic_order": "none", "dimensions_of_bonding": 3, "is_polar": false, "nearest_neighbours_Å": {"Ge–Br": 2.71, "In–Br": 2.78, "Rb–Br": 3.88}, "neighbours": {"Rb": "12 Br at 3.88 Å [RbBr₁₂ cuboctahedron]", "In": "6 Br at 2.78 Å [InBr₆ octahedron]", "Ge": "6 Br (2 at 2.71 and 4 at 2.74 Å) [GeBr₆ octahedron]", "Br1": "2 Ge at 2.74 Å (180° apart) and 4 Rb at 3.88 Å", "Br2": "1 Ge at 2.71 Å, 1 In at 2.78 Å (Ge–Br–In 180°) and 4 Rb at 3.88 Å"}, "lowest_mixture_of_other_formulas": [{"formula": "RbGeBr3", "space_group": "P2_12_12_1", "share_of_atoms": 0.625, "formation_energy_eV_per_atom": -1.19, "structure_is_by_analogy": true}, {"formula": "Rb3In2Br9", "space_group": "P6_3/mmc", "share_of_atoms": 0.35, "formation_energy_eV_per_atom": -1.471, "structure_is_from": "Alexandria"}, {"formula": "Ge", "share_of_atoms": 0.025}], "energy_above_that_mixture_meV_per_atom": 62}, "notes_on_the_results": {"notes": ["Through its 6 Br, In shares corners with 6 Ge. Through its 6 Br, Ge shares corners with 2 In and 4 Ge (Ge–Br–Ge 180°). That count leaves out Rb.", "The RbGeBr₃ in the mixture lies 4 meV per atom below a measured form, which is in space group Pna2_1 (COD 1541040).", "No moments survive from a start with parallel spins. The first, coarse run had moments, which died in the relaxation.", "In our runs, under 1% of the halogen-rich crystals that began from a measured structure were metals without moments. So the real crystal may distort, split its valences or take moments, and have a gap, though HSE06 seldom opened one in such a metal's own structure."], "on_the_method": {"known_error": "On compounds with a large volume per atom in our tests, it missed measured formation enthalpies by 0.06 eV per atom and volumes by 1.7% on average. Its competing phases and elements may have used any of our builds. Put on one zero, their energies agreed within 0.13 meV per atom in nine of ten, but about one magnetic run in fifty ended in another state."}}, "run_times": {"relaxation_and_ground_state": ["The learned potential PET-MAD, first guess at the structure, which DFT may not use (20 atoms): 8 s on 4 vCPUs (AMD EPYC).", "r²SCAN+rVV10 single point, 3 runs (20 atoms, 3×3×3 k-mesh): from 15 s (light settings) to 23 s (spin-polarised, light settings) on 4 vCPUs (Intel Xeon), summing to 58 s.", "r²SCAN+rVV10 relaxation, 3 runs (20 atoms): from 8 s to 15 s (both of those: 4×4×4 k-mesh, spin-polarised, 5 steps) on 16 vCPUs, summing to 32 s.", "r²SCAN+rVV10 single point with band energies (20 atoms, 4×4×4 k-mesh, bands at 32 k-points): 10 s on 16 vCPUs (Intel Xeon).", "Together these used 16 vCPU-minutes."]}}